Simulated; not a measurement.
{"material": "amorphous SiO₂/largely crystalline HfO₂ with an oxide layer of 50% Cs and 50% Hg", "family": "dipole layers between amorphous silica and largely crystalline hafnia", "design": {"dopant": "Hg", "codopant": "Cs", "share": 50}, "added_cations_1e14_per_cm2": {"Cs": 3.63, "Hg": 3.63}, "method": "Learned potentials made this structure. NEP89 quenched the two films, and PET-MAD relaxed them, and then, with every mass set to 25 u, melted the middle of the stack at 5000 K, held it at 3200 K for 4.5 ps, cooled it to 1400 K in 9 ps and then to 100 K, and relaxed it. r²SCAN at 500 eV (PAW, Γ point, dipole correction) then relaxed it for up to 12 steps, towards 0.12 eV/Å. Atoms tagged 0 stayed where the potentials put them, and those tagged 2 moved as one body. The undoped stacks' and crystalline oxides' values were calculated beforehand in the DFT code, with the same PAW files. A threshold shift is the vacuum step of a blank, which is the same stack with a layer of HfO₂, less this stack's.", "check_against_measurements": "This method missed its check: for six elements, differences between mean shifts were 0.32 V off, where 0.25 was allowed and predicting no change gives 0.44. That supports a large change's direction, and not its size. The other quantities are unchecked. No measured shift was compared for Cs. No measured shift was compared for Hg.", "limits": "There is no silicon channel, gate metal or fixed charge, and the layer was put at the interface by hand. The potentials have no explicit long-range electrostatics. PET-MAD's energies favour large dipoles more than r²SCAN's do, so it probably exaggerates differences between layers. The slab's free faces can set its gap. The melt's height is fixed by an assumed volume for each oxide, which the added thickness mostly repeats.", "note": "This is one small glass. Its step scatters from glass to glass by 0.6 to 1.2 V, depending on the layer, so only the mean of many is a prediction. A state's shares are as the DFT code divides it among the atoms, and another division would give other shares.", "zero_of_the_shifts": "The blank only adds HfO₂ to HfO₂, which should shift nothing, yet its vacuum step lies 0.26 ± 0.05 V from that of the stack with no layer, for an unknown cause. So the zero of these shifts is unsure by about that much, and those from the blank were mostly more negative than the measured ones.", "threshold_shift_of_all_cells_V": {"mean": -1.656, "standard_error": 0.107, "cells": 99, "mean_from_the_stack_with_no_layer": -1.392}, "r2SCAN": {"vacuum_step_hafnia_less_silica_eV": -0.151, "slab_gap_eV": 1.177, "highest_filled_state_shares": {"O": 0.94, "Si": 0.0, "Hf": 0.05, "Cs": 0.0, "Hg": 0.0}, "lowest_empty_state_shares": {"O": 0.49, "Si": 0.03, "Hf": 0.01, "Cs": 0.0, "Hg": 0.47}, "threshold_shift_V": -1.474, "largest_force_left_eV_per_angstrom": 2.048, "dopants": {"Cs": {"effective_coordination_number": 5.88, "oxygen_bond_angstrom": 3.126, "share_of_its_oxygens_on_Si": 0.53, "share_of_its_oxygens_on_Hf": 0.63}, "Hg": {"effective_coordination_number": 2.55, "oxygen_bond_angstrom": 2.127, "share_of_its_oxygens_on_Si": 0.56, "share_of_its_oxygens_on_Hf": 0.56}}, "Si_O_Si_bridges": 43, "oxygens_on_one_Si": 9, "O_O_bonds": 0}, "structure_from_the_learned_potentials": {"cell_angstrom": [10.5, 10.5, 30.0], "elements": "O Si O O O O O O O O O O O Si Si Si O O Si Si O O O O Si Si O Si Si O Si O Si O O O O Si O Si Si O O O Si O O O O O Si O O O O O O O Si O Si O Si O O Si Si Si Si O O O O Hf O O O Hf O O O Hf O O Hf O O Hf Hf O O Hf O O O O Hf O O O O Hf Hf O Hf O Hf Hf O Hf O O O Hf O O Hf O O Hf O O O Hf Hf O Hf O O O O Hf Hf O O Hf O O O O O Hf O O Cs Hg Cs Cs Hg Hg O Cs Hg O O O O O", "tags": "10011000111011110011001000001110011011000111110101101001111000011100110012112122211122112221111112212122222121121222112122112111221221122111222111111111111111", "positions_angstrom": [[7.481, 8.842, 12.073], [8.002, 7.991, 6.152], [7.133, 3.147, 7.523], [7.854, 6.616, 9.615], [0.639, 4.268, 9.724], [8.863, 3.274, 5.616], [6.727, 7.056, 5.766], [1.797, 2.548, 8.602], [9.694, 7.441, 12.138], [4.683, 5.23, 12.794], [3.604, 3.918, 17.342], [3.029, 1.208, 6.688], [9.674, 10.206, 12.165], [6.204, 9.856, 12.209], [9.34, 3.45, 13.075], [2.315, 4.234, 16.362], [7.755, 9.486, 5.491], [6.931, 1.698, 5.267], [4.714, 4.507, 11.374], [1.902, 9.95, 10.226], [6.109, 5.636, 7.899], [7.339, 0.576, 7.627], [8.055, 3.129, 12.065], [2.779, 5.827, 8.504], [5.842, 5.8, 6.312], [6.678, 1.872, 8.394], [9.803, 2.257, 8.071], [6.895, 0.259, 6.068], [4.559, 9.03, 9.669], [0.941, 3.778, 17.113], [0.298, 6.23, 12.261], [10.271, 7.116, 8.284], [10.006, 3.238, 6.753], [1.59, 0.252, 11.61], [5.38, 3.019, 11.582], [5.298, 10.439, 6.07], [5.776, 5.262, 10.417], [6.827, 2.275, 11.48], [10.113, 4.796, 7.199], [2.876, 5.554, 6.904], [8.895, 7.682, 8.942], [7.118, 1.961, 9.917], [8.874, 3.577, 14.56], [5.437, 9.865, 10.742], [9.024, 8.811, 11.626], [10.404, 2.115, 12.952], [8.03, 8.326, 7.737], [3.23, 4.438, 10.664], [1.516, 6.285, 6.319], [5.35, 9.403, 13.49], [0.104, 0.992, 11.819], [4.183, 9.732, 8.236], [6.718, 0.903, 12.344], [0.881, 2.665, 6.104], [4.234, 6.1, 6.181], [9.225, 8.819, 10.023], [1.173, 10.222, 8.927], [3.103, 8.906, 10.438], [1.997, 5.207, 9.9], [3.01, 3.944, 6.711], [10.464, 6.344, 6.86], [6.355, 4.455, 5.496], [4.367, 0.51, 7.274], [10.075, 4.774, 12.396], [10.325, 1.797, 10.463], [6.271, 6.323, 9.342], [2.219, 2.569, 7.022], [7.271, 3.165, 5.911], [0.347, 2.709, 9.268], [5.314, 7.639, 9.41], [9.401, 7.14, 5.854], [5.075, 1.674, 8.176], [5.946, 9.718, 19.352], [9.21, 10.105, 24.306], [0.367, 10.068, 20.818], [0.474, 2.104, 21.05], [5.71, 8.642, 22.912], [8.991, 5.905, 20.612], [2.21, 0.865, 22.726], [2.211, 3.39, 22.914], [7.461, 0.899, 24.681], [7.377, 8.344, 18.767], [4.02, 7.358, 21.102], [0.533, 7.098, 20.899], [7.459, 7.523, 23.202], [3.959, 6.15, 24.673], [2.072, 4.273, 19.721], [4.392, 6.032, 17.446], [2.211, 10.107, 24.307], [3.962, 8.958, 24.733], [9.208, 0.859, 22.722], [4.08, 8.574, 19.397], [3.955, 10.072, 20.819], [7.456, 1.599, 21.04], [3.916, 2.062, 21.114], [7.376, 7.345, 21.054], [5.59, 0.841, 20.543], [3.961, 0.899, 24.677], [2.211, 8.64, 22.915], [4.155, 8.3, 17.225], [5.711, 6.116, 22.72], [2.429, 5.952, 20.629], [3.96, 2.274, 23.206], [9.21, 3.385, 22.917], [5.71, 4.859, 24.302], [7.457, 3.709, 24.732], [3.959, 7.526, 23.204], [3.937, 3.322, 19.373], [7.459, 8.957, 24.729], [0.571, 3.106, 18.991], [5.348, 1.949, 18.965], [0.462, 3.706, 24.732], [7.403, 4.743, 20.734], [5.711, 10.108, 24.306], [9.212, 8.636, 22.914], [0.458, 6.147, 24.682], [9.302, 0.907, 20.515], [4.1, 4.751, 20.993], [9.214, 6.109, 22.721], [2.181, 0.554, 20.568], [2.205, 6.114, 22.723], [3.961, 3.709, 24.732], [2.478, 3.542, 14.928], [0.101, 8.615, 19.374], [0.46, 7.52, 23.207], [5.638, 6.164, 15.956], [5.792, 5.823, 20.57], [8.79, 9.699, 19.472], [0.461, 8.956, 24.733], [7.46, 6.15, 24.673], [2.281, 1.793, 19.002], [2.21, 4.858, 24.305], [7.459, 2.272, 23.207], [0.214, 8.768, 17.381], [5.312, 4.77, 18.815], [0.461, 2.271, 23.206], [5.71, 3.392, 22.911], [2.146, 9.33, 19.288], [2.583, 5.868, 16.25], [9.937, 4.534, 19.663], [5.713, 0.866, 22.725], [9.21, 4.857, 24.306], [0.458, 0.897, 24.677], [9.637, 1.723, 18.741], [9.492, 6.163, 16.055], [2.863, 5.52, 13.753], [0.522, 1.198, 15.715], [7.318, 1.092, 17.083], [2.737, 8.862, 13.996], [5.874, 8.126, 15.166], [5.681, 7.159, 18.941], [5.806, 3.507, 14.812], [2.142, 8.509, 16.802], [7.357, 8.624, 16.883], [1.344, 6.294, 10.955], [1.074, 6.611, 13.614], [2.951, 6.776, 18.91], [9.074, 7.144, 18.992]]}, "structure_after_r2SCAN": {"cell_angstrom": [10.5, 10.5, 30.0], "elements": "O Si O O O O O O O O O O O Si Si Si O O Si Si O O O O Si Si O Si Si O Si O Si O O O O Si O Si Si O O O Si O O O O O Si O O O O O O O Si O Si O Si O O Si Si Si Si O O O O Hf O O O Hf O O O Hf O O Hf O O Hf Hf O O Hf O O O O Hf O O O O Hf Hf O Hf O Hf Hf O Hf O O O Hf O O Hf O O Hf O O O Hf Hf O Hf O O O O Hf Hf O O Hf O O O O O Hf O O Cs Hg Cs Cs Hg Hg O Cs Hg O O O O O", "tags": "10011000111011110011001000001110011011000111110101101001111000011100110012112122211122112221111112212122222121121222112122112111221221122111222111111111111111", "positions_angstrom": [[7.499, 8.866, 12.099], [8.002, 7.991, 6.152], [7.133, 3.147, 7.523], [7.88, 6.606, 9.626], [0.654, 4.274, 9.722], [8.863, 3.274, 5.616], [6.727, 7.056, 5.766], [1.797, 2.548, 8.602], [9.727, 7.491, 12.165], [4.795, 5.598, 12.557], [4.386, 5.189, 17.388], [3.029, 1.208, 6.688], [9.69, 10.249, 12.139], [6.25, 9.914, 12.162], [9.406, 3.529, 13.031], [3.072, 5.305, 16.416], [7.755, 9.486, 5.491], [6.931, 1.698, 5.267], [4.761, 4.55, 11.305], [1.952, 9.952, 10.289], [6.109, 5.636, 7.899], [7.339, 0.576, 7.627], [8.059, 3.164, 12.126], [2.779, 5.827, 8.504], [5.842, 5.8, 6.312], [6.678, 1.872, 8.394], [9.803, 2.257, 8.071], [6.895, 0.259, 6.068], [4.585, 9.023, 9.66], [1.688, 4.99, 17.176], [0.292, 6.255, 12.197], [10.271, 7.116, 8.284], [10.006, 3.238, 6.753], [1.64, 0.286, 11.654], [5.371, 3.084, 11.721], [5.298, 10.439, 6.07], [5.86, 5.125, 10.288], [6.817, 2.341, 11.507], [10.113, 4.796, 7.199], [2.876, 5.554, 6.904], [8.895, 7.682, 8.942], [7.076, 2.021, 9.937], [9.112, 3.803, 14.538], [5.485, 9.882, 10.712], [9.04, 8.847, 11.622], [10.451, 2.186, 12.931], [8.03, 8.326, 7.737], [3.243, 4.462, 10.673], [1.516, 6.285, 6.319], [5.436, 9.592, 13.536], [0.144, 1.018, 11.83], [4.183, 9.732, 8.236], [6.769, 0.94, 12.326], [0.881, 2.665, 6.104], [4.234, 6.1, 6.181], [9.205, 8.825, 10.022], [1.14, 10.114, 9.019], [3.16, 8.909, 10.498], [2.003, 5.213, 9.876], [3.01, 3.944, 6.711], [10.464, 6.344, 6.86], [6.355, 4.455, 5.496], [4.367, 0.51, 7.274], [10.067, 4.801, 12.201], [10.355, 1.793, 10.461], [6.308, 6.31, 9.328], [2.219, 2.569, 7.022], [7.271, 3.165, 5.911], [0.346, 2.716, 9.265], [5.332, 7.613, 9.456], [9.401, 7.14, 5.854], [5.075, 1.674, 8.176], [6.856, 10.933, 19.401], [10.122, 11.37, 24.321], [1.301, 11.29, 20.836], [1.385, 3.344, 21.054], [6.622, 9.907, 22.928], [9.912, 7.138, 20.637], [3.122, 2.13, 22.741], [3.123, 4.655, 22.929], [8.373, 2.164, 24.697], [8.306, 9.594, 18.872], [4.935, 8.603, 21.073], [1.451, 8.333, 20.887], [8.371, 8.788, 23.217], [4.87, 7.414, 24.688], [2.94, 5.521, 19.771], [5.23, 7.18, 17.553], [3.122, 11.372, 24.322], [4.873, 10.222, 24.748], [10.12, 2.124, 22.738], [5.0, 9.83, 19.426], [4.862, 11.309, 20.84], [8.357, 2.852, 21.023], [4.816, 3.302, 21.13], [8.262, 8.591, 21.02], [6.5, 2.084, 20.57], [4.872, 2.164, 24.692], [3.122, 9.905, 22.93], [5.024, 9.512, 17.127], [6.623, 7.381, 22.736], [3.327, 7.199, 20.653], [4.872, 3.539, 23.222], [10.122, 4.65, 22.932], [6.622, 6.124, 24.318], [8.369, 4.974, 24.747], [4.871, 8.791, 23.219], [4.8, 4.519, 19.438], [8.371, 10.222, 24.744], [1.45, 4.309, 19.085], [6.184, 3.134, 18.956], [1.373, 4.971, 24.747], [8.306, 6.0, 20.746], [6.623, 11.373, 24.321], [10.124, 9.901, 22.929], [1.369, 7.412, 24.697], [10.208, 2.119, 20.57], [5.004, 5.993, 20.991], [10.126, 7.374, 22.736], [3.09, 1.785, 20.617], [3.116, 7.379, 22.738], [4.873, 4.974, 24.747], [3.168, 4.375, 15.115], [1.022, 9.848, 19.408], [1.372, 8.785, 23.222], [6.284, 7.289, 15.865], [6.68, 7.047, 20.597], [9.698, 10.908, 19.544], [1.373, 10.221, 24.749], [8.372, 7.415, 24.689], [3.189, 3.03, 19.029], [3.122, 6.123, 24.32], [8.371, 3.537, 23.223], [1.1, 10.069, 17.378], [6.211, 5.955, 18.812], [1.372, 3.536, 23.221], [6.622, 4.656, 22.927], [3.077, 10.55, 19.285], [3.337, 6.968, 16.14], [10.786, 5.771, 19.628], [6.625, 2.13, 22.74], [10.122, 6.122, 24.321], [1.37, 2.162, 24.693], [10.565, 2.891, 18.776], [9.979, 6.844, 16.298], [2.919, 5.734, 13.244], [1.25, 2.263, 15.726], [8.302, 2.424, 17.113], [4.203, 8.08, 14.517], [6.905, 9.265, 15.552], [6.588, 8.376, 18.876], [6.216, 4.44, 14.878], [3.002, 9.771, 16.849], [8.459, 9.98, 16.931], [1.358, 6.341, 10.908], [1.1, 6.516, 13.582], [3.852, 7.979, 18.874], [9.987, 8.386, 19.016]]}, "run_times": ["melt and quench of 2 cells with the learned potential PET-MAD, 64 runs (158 atoms): 2,548 to 8,130 s each on 4 vCPUs (AMD EPYC, Intel Xeon).", "r²SCAN relaxation, 119 runs (158 atoms): 164 to 1,508 s each on 16 vCPUs (AMD EPYC, Intel Xeon).", "HSE06 single point, 3 runs (158 atoms): 474 to 675 s each on 16 vCPUs (AMD EPYC)."]}